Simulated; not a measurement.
{"formula": "Cr3CoP4", "space_group": "Pm", "property": "electric field gradients and quadrupole couplings", "method": {"name": "r²SCAN", "program": "dft", "known_error": "In our tests on 74 crystals, none a known magnet or with a U, 83 quadrupole couplings lay typically 10% from the measured ones, but small ones can be far off, and in four salts with nearly degenerate d orbitals Fe's Mössbauer splittings were mostly 1.6 to 3 times too large."}, "notes": ["The gradients are for atoms at rest. Vzz is the tensor's principal value of largest size. A coupling is the size of eQVzz/h, for the isotope's tabulated quadrupole moment Q (Stone, IAEA, INDC(NDS)-0833, 2021). A site's number counts its element's sites in the structure's order.", "The gradients are those of the magnetic state, whose order, uneven filling of the orbitals or slight distortion can give a site a gradient or an asymmetry that the structure's symmetry forbids. Where it makes a site's atoms differ, the largest is given. An NQR line leaves out the hyperfine field of that order, which would split it.", "The remaining notes are on the crystal's structure and ground state.", "r²SCAN puts the magnetic metals Cr, Fe and Co too low in energy beside many of their compounds, so one that has been made can seem unstable, most of all where that element is among its competing phases.", "r²SCAN can give a metal moments that are too large, or that the real one lacks, and can choose the wrong order."], "caution": "Some of these results are doubtful; see the notes after them.", "structure": {"cell": {"a": 5.224, "b": 3.419, "c": 5.882, "beta": 90.32}, "sites": [["Cr", "1a", 0, 0, 0], ["Cr", "1a", 0.4988, 0, 0.9168], ["Cr", "1b", 0.0169, 0.5, 0.4073], ["Co", "1b", 0.5148, 0.5, 0.4956], ["P", "1a", 0.3215, 0, 0.2916], ["P", "1a", 0.7976, 0, 0.6227], ["P", "1b", 0.2005, 0.5, 0.7791], ["P", "1b", 0.6999, 0.5, 0.1328]], "relaxed_in": "r²SCAN", "starting_structure": "a calculated one from the Open Quantum Materials Database"}, "values": {"sites": {"Cr1": {"Vzz_1e21_V_per_m2": -1.59, "asymmetry": 0.82, "isotope": "53Cr", "quadrupole_coupling_size_MHz": 5.77, "highest_NQR_line_MHz": 3.19}, "Cr2": {"Vzz_1e21_V_per_m2": -2.9, "asymmetry": 0.8, "isotope": "53Cr", "quadrupole_coupling_size_MHz": 10.5, "highest_NQR_line_MHz": 5.79}, "Cr3": {"Vzz_1e21_V_per_m2": -2.43, "asymmetry": 0.37, "isotope": "53Cr", "quadrupole_coupling_size_MHz": 8.83, "highest_NQR_line_MHz": 4.52}, "Co": {"Vzz_1e21_V_per_m2": 1.71, "asymmetry": 0.75, "Vzz_axis": "at 48° to its shortest bond (to P)", "isotope": "59Co", "quadrupole_coupling_size_MHz": 17.4, "highest_NQR_line_MHz": 3.49}, "P1": {"Vzz_1e21_V_per_m2": -2.29, "asymmetry": 0.27}, "P2": {"Vzz_1e21_V_per_m2": -5.11, "asymmetry": 0.58}, "P3": {"Vzz_1e21_V_per_m2": 1.91, "asymmetry": 0.65}, "P4": {"Vzz_1e21_V_per_m2": 5.5, "asymmetry": 0.75}}}, "ground_state": {"method": "r²SCAN", "program": "dft", "energy_above_hull_meV_per_atom": 54, "magnetic_order": "ferrimagnetic", "kind_of_order_is_decided_in_this_method": false}, "notes_on_the_results": {"notes": ["By Löwdin's projections, Co's d orbitals hold 7.91 electrons, and dxy + dx²−y² − (dxz + dyz)/2 − dz² is +0.09, with z along the axis of Vzz. These counts move charge from anions to cations, so they compare only between sites with like neighbours, and to about 0.03 electron. A positive imbalance makes Vzz more positive, but uneven p orbitals, which aren't counted, often outweigh it.", "At Cr1, Cr2, Cr3, P1, P2, P3 and P4, a coarser mesh of k-points may change the gradient by up to a quarter, or by 0.04 × 10²¹ V/m² where it is small.", "Where the asymmetry is near 1, Vzz's sign and axis say little.", "The remaining notes are on the crystal's structure and ground state.", "The magnetic order is undecided, since the lowest states are too close to rank with confidence."]}, "run_times": {"this_property": ["r²SCAN single point with electric field gradients, 2 runs (8 atoms, spin-polarised): 1.7 min (1,728 k-points) and 4.2 min (3,584 k-points) on 16 vCPUs (AMD EPYC).", "r²SCAN single point (8 atoms, 840 k-points, spin-polarised): 81 s on 16 vCPUs (AMD EPYC).", "Together these used 1.9 vCPU-hours."]}}